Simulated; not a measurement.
{"material": "amorphous SiO₂/largely crystalline HfO₂ with an oxide layer of 50% Mo and 50% Tm", "family": "dipole layers between amorphous silica and largely crystalline hafnia", "design": {"dopant": "Mo", "codopant": "Tm", "share": 50}, "added_cations_1e14_per_cm2": {"Mo": 3.63, "Tm": 3.63}, "method": "Learned potentials made this structure. NEP89 quenched the two films, and PET-MAD relaxed them, and then, with every mass set to 25 u, melted the middle of the stack at 5000 K, held it at 3200 K for 4.5 ps, cooled it to 1400 K in 9 ps and then to 100 K, and relaxed it. r²SCAN in our DFT code at 500 eV (PAW, Γ point, dipole correction) then relaxed it for up to 12 steps, towards 0.12 eV/Å. Atoms tagged 0 stayed where the potentials put them, and those tagged 2 moved as one body. The undoped stacks' and crystalline oxides' values were calculated beforehand in our DFT code, with the same PAW files. A threshold shift is the vacuum step of a blank, which is the same stack with a layer of HfO₂, less this stack's. The learned potential is poor for open 4f shells, so it melted Lu in place of Tm, and only the DFT relaxation tells the two apart. There Tm is trivalent, with its 4f electrons held in the core, so their levels are left out of the gap.", "check_against_measurements": "This method missed its check: for six elements, differences between mean shifts were 0.32 V off, where 0.25 was allowed and predicting no change gives 0.44. That supports a large change's direction, and not its size. The other quantities are unchecked. No measured shift was compared for Mo. No measured shift was compared for Tm.", "limits": "There is no silicon channel, gate metal or fixed charge, and the layer was put at the interface by hand. The potentials have no explicit long-range electrostatics. PET-MAD's energies favour large dipoles more than r²SCAN's do, so it probably exaggerates differences between layers. The slab's free faces can set its gap. The melt's height is fixed by an assumed volume for each oxide, which the added thickness mostly repeats.", "note": "This is one small glass. Its step scatters from glass to glass by 0.6 to 1.2 V, depending on the layer, so only the mean of many is a prediction. A state's shares are as our DFT code divides it among the atoms, and another division would give other shares.", "caution": "Some of these results are doubtful; see the notes after them.", "zero_of_the_shifts": "The blank only adds HfO₂ to HfO₂, which should shift nothing, yet its vacuum step lies 0.26 ± 0.05 V from that of the stack with no layer, for an unknown cause. So the zero of these shifts is unsure by about that much, and those from the blank were mostly more negative than the measured ones. This layer's mean shift is negative from the blank and positive from the stack with no layer, so the calculation doesn't show which way it moves a threshold.", "threshold_shift_of_all_cells_V": {"mean": -0.023, "standard_error": 0.073, "cells": 126, "mean_from_the_stack_with_no_layer": 0.239}, "left_out_of_the_mean_because": "the gap was under 0.2 eV", "r2SCAN": {"vacuum_step_hafnia_less_silica_eV": 0.111, "slab_gap_eV": 0.059, "highest_filled_state_shares": {"Si": 0.0, "O": 0.93, "Hf": 0.06, "Tm": 0.0, "Mo": 0.01}, "lowest_empty_state_shares": {"Si": 0.03, "O": 0.36, "Hf": 0.0, "Tm": 0.0, "Mo": 0.61}, "threshold_shift_V": -1.638, "largest_force_left_eV_per_angstrom": 0.099, "dopants": {"Mo": {"effective_coordination_number": 4.31, "oxygen_bond_angstrom": 1.811, "share_of_its_oxygens_on_Si": 0.28, "share_of_its_oxygens_on_Hf": 0.33}, "Tm": {"effective_coordination_number": 5.46, "oxygen_bond_angstrom": 2.234, "share_of_its_oxygens_on_Si": 0.21, "share_of_its_oxygens_on_Hf": 0.47}}, "Si_O_Si_bridges": 43, "oxygens_on_one_Si": 10, "O_O_bonds": 0}, "structure_from_the_learned_potentials": {"cell_angstrom": [10.5, 10.5, 30.0], "elements": "Si Si O O Si O Si O Si Si O O O O O O Si O O Si O O Si O O O O O Si O O O O Si O O Si Si O O Si O Si Si O O Si Si O O O O O O Si O O O O O O O Si O O Si O Si Si O O Si O O O Hf Hf O Hf Hf O Hf Hf O O O O O O Hf O O O O O O O O O Hf Hf O O O Hf Hf O O O Hf O O O O Hf O Hf O O Hf Hf O Hf Hf Hf Hf O O O O O Hf O Hf O O O O O Hf O O O Hf O O O O Tm O O Mo Tm O Mo Tm Tm O O Mo O O O O O O O Mo O O", "tags": "10101111000111100010000110110000000110011110001110101001110001100001000111221222111212212211122122212112111212222121112212112121112222112121112211111111111111111111111111", "positions_angstrom": [[2.49, 5.583, 14.357], [3.743, 7.962, 6.283], [0.372, 10.412, 12.966], [6.683, 7.696, 8.178], [8.925, 5.7, 11.639], [1.193, 7.795, 9.626], [5.815, 9.886, 12.497], [2.687, 5.602, 9.292], [7.82, 4.75, 7.336], [2.595, 2.684, 7.612], [5.491, 1.182, 6.449], [2.29, 1.658, 12.445], [5.484, 5.514, 12.713], [4.394, 0.18, 12.822], [5.978, 10.126, 10.829], [7.615, 5.301, 8.854], [2.109, 6.927, 8.592], [10.08, 1.79, 8.448], [6.2, 6.799, 10.57], [6.416, 6.373, 9.062], [4.412, 10.348, 8.411], [3.906, 3.559, 7.931], [4.159, 0.345, 6.875], [6.81, 10.468, 13.596], [5.746, 8.242, 12.682], [9.396, 4.462, 7.172], [4.527, 2.956, 12.722], [4.171, 1.434, 10.56], [6.806, 7.455, 6.566], [1.114, 6.364, 7.46], [6.284, 1.548, 8.945], [2.072, 2.208, 9.048], [2.573, 7.153, 5.43], [4.028, 4.717, 9.052], [5.128, 5.672, 8.399], [9.155, 1.297, 11.607], [10.066, 7.948, 9.729], [6.64, 1.864, 7.38], [7.368, 5.939, 6.31], [2.942, 5.15, 12.815], [1.202, 1.212, 13.552], [8.283, 4.129, 18.635], [10.154, 10.476, 11.496], [9.496, 8.738, 6.638], [3.752, 9.564, 5.982], [1.523, 3.654, 6.939], [3.88, 1.562, 12.153], [0.665, 1.819, 9.611], [4.394, 4.328, 10.582], [0.493, 5.216, 5.243], [7.883, 6.56, 12.523], [6.892, 3.44, 7.103], [2.614, 7.123, 14.819], [9.544, 8.254, 8.199], [1.056, 6.641, 5.868], [9.453, 6.572, 10.378], [9.628, 9.084, 10.851], [0.767, 0.44, 10.401], [3.296, 7.754, 7.847], [2.926, 1.389, 6.721], [8.011, 1.134, 6.982], [1.831, 1.086, 15.013], [4.305, 4.5, 12.209], [10.473, 7.84, 5.685], [5.292, 7.533, 5.95], [9.605, 1.288, 6.954], [10.063, 10.273, 6.573], [5.224, 0.55, 9.694], [0.107, 3.94, 6.235], [7.954, 8.522, 6.096], [10.096, 2.412, 5.846], [6.291, 6.814, 12.183], [5.988, 0.501, 19.15], [2.668, 2.695, 17.423], [1.91, 3.954, 22.94], [8.63, 0.453, 24.322], [3.165, 0.863, 16.548], [4.629, 7.459, 22.747], [3.383, 0.455, 24.332], [6.044, 2.205, 23.222], [3.22, 4.449, 15.328], [1.84, 9.1, 19.37], [9.742, 0.42, 20.638], [9.881, 3.957, 22.736], [5.854, 2.24, 21.084], [9.88, 0.456, 22.74], [4.679, 2.208, 24.698], [8.542, 5.619, 20.901], [4.629, 0.459, 22.744], [0.797, 5.705, 23.222], [0.554, 2.205, 21.102], [4.76, 1.826, 15.948], [1.571, 5.565, 17.332], [9.878, 7.456, 22.737], [1.91, 7.457, 22.942], [8.102, 7.483, 19.084], [9.928, 2.208, 24.696], [7.488, 9.206, 24.746], [7.487, 5.701, 24.751], [4.567, 0.465, 20.565], [6.044, 9.205, 23.224], [0.144, 1.75, 17.012], [2.945, 8.261, 17.605], [2.237, 2.205, 24.757], [9.452, 7.391, 20.558], [7.106, 9.114, 19.214], [5.381, 5.707, 21.023], [2.238, 9.206, 24.756], [0.587, 9.201, 21.077], [3.382, 7.455, 24.334], [7.159, 0.455, 22.93], [4.629, 3.963, 22.746], [1.909, 0.455, 22.944], [0.427, 7.516, 19.056], [0.796, 2.205, 23.226], [3.326, 9.37, 20.716], [1.538, 5.683, 19.314], [2.904, 4.27, 19.724], [9.928, 9.201, 24.696], [8.633, 7.452, 24.323], [7.022, 2.253, 18.919], [7.486, 2.203, 24.745], [1.841, 2.265, 19.365], [4.54, 7.548, 20.691], [0.796, 9.204, 23.225], [4.624, 3.849, 20.601], [7.16, 3.955, 22.932], [5.865, 9.171, 21.06], [9.38, 3.764, 15.994], [4.994, 6.864, 16.244], [7.156, 7.453, 22.938], [3.382, 3.955, 24.333], [9.928, 5.702, 24.693], [8.632, 3.952, 24.321], [0.524, 5.644, 21.075], [8.51, 9.307, 20.808], [4.679, 5.706, 24.708], [8.699, 0.026, 18.593], [2.236, 5.706, 24.753], [9.555, 3.981, 20.593], [5.445, 3.541, 18.749], [3.331, 2.046, 20.681], [4.681, 9.208, 24.702], [6.042, 5.703, 23.229], [4.363, 9.776, 15.913], [6.721, 4.81, 16.272], [0.911, 5.337, 14.758], [2.81, 7.086, 19.945], [1.122, 3.788, 16.236], [0.309, 3.086, 10.614], [8.805, 10.489, 15.794], [4.714, 8.314, 17.052], [1.003, 7.196, 16.202], [3.111, 0.352, 18.557], [9.682, 3.141, 12.024], [4.77, 3.81, 16.64], [6.495, 0.387, 15.701], [5.303, 7.96, 18.862], [8.226, 4.152, 11.376], [9.865, 0.193, 17.14], [0.698, 0.43, 19.208], [0.593, 9.388, 16.934], [8.56, 2.136, 20.343], [7.219, 1.937, 17.039], [0.436, 3.828, 19.048], [0.106, 2.501, 13.536], [6.475, 9.206, 17.126], [8.37, 4.828, 16.93], [9.248, 6.339, 16.721], [10.178, 4.972, 12.411]]}, "structure_after_r2SCAN": {"cell_angstrom": [10.5, 10.5, 30.0], "elements": "Si Si O O Si O Si O Si Si O O O O O O Si O O Si O O Si O O O O O Si O O O O Si O O Si Si O O Si O Si Si O O Si Si O O O O O O Si O O O O O O O Si O O Si O Si Si O O Si O O O Hf Hf O Hf Hf O Hf Hf O O O O O O Hf O O O O O O O O O Hf Hf O O O Hf Hf O O O Hf O O O O Hf O Hf O O Hf Hf O Hf Hf Hf Hf O O O O O Hf O Hf O O O O O Hf O O O Hf O O O O Tm O O Mo Tm O Mo Tm Tm O O Mo O O O O O O O Mo O O", "tags": "10101111000111100010000110110000000110011110001110101001110001100001000111221222111212212211122122212112111212222121112212112121112222112121112211111111111111111111111111", "positions_angstrom": [[2.433, 5.285, 14.204], [3.743, 7.962, 6.283], [0.354, 10.354, 12.872], [6.683, 7.696, 8.178], [8.884, 5.635, 11.616], [1.18, 7.783, 9.625], [5.853, 9.796, 12.392], [2.692, 5.605, 9.295], [7.82, 4.75, 7.336], [2.595, 2.684, 7.612], [5.491, 1.182, 6.449], [2.327, 1.56, 12.314], [5.451, 5.44, 12.683], [4.46, 0.11, 12.77], [5.982, 10.021, 10.731], [7.615, 5.301, 8.854], [2.109, 6.927, 8.592], [10.08, 1.79, 8.448], [6.207, 6.771, 10.57], [6.416, 6.373, 9.062], [4.412, 10.348, 8.411], [3.906, 3.559, 7.931], [4.159, 0.345, 6.875], [6.968, 10.367, 13.356], [5.708, 8.171, 12.656], [9.396, 4.462, 7.172], [4.587, 2.87, 12.67], [4.202, 1.39, 10.523], [6.806, 7.455, 6.566], [1.114, 6.364, 7.46], [6.284, 1.548, 8.945], [2.072, 2.208, 9.048], [2.573, 7.153, 5.43], [4.028, 4.717, 9.052], [5.128, 5.672, 8.399], [9.132, 1.297, 11.548], [10.05, 7.905, 9.722], [6.64, 1.864, 7.38], [7.368, 5.939, 6.31], [2.881, 4.976, 12.625], [1.257, 1.105, 13.426], [8.399, 3.698, 18.361], [10.094, 10.429, 11.44], [9.496, 8.738, 6.638], [3.752, 9.564, 5.982], [1.523, 3.654, 6.939], [3.933, 1.488, 12.113], [0.674, 1.791, 9.596], [4.449, 4.256, 10.529], [0.493, 5.216, 5.243], [7.856, 6.487, 12.513], [6.892, 3.44, 7.103], [2.502, 6.816, 14.667], [9.544, 8.254, 8.199], [1.056, 6.641, 5.868], [9.458, 6.519, 10.378], [9.559, 9.044, 10.811], [0.71, 0.392, 10.345], [3.296, 7.754, 7.847], [2.926, 1.389, 6.721], [8.011, 1.134, 6.982], [1.925, 0.942, 14.847], [4.312, 4.399, 12.151], [10.473, 7.84, 5.685], [5.292, 7.533, 5.95], [9.605, 1.288, 6.954], [10.063, 10.273, 6.573], [5.247, 0.517, 9.669], [0.107, 3.94, 6.235], [7.954, 8.522, 6.096], [10.096, 2.412, 5.846], [6.26, 6.743, 12.185], [6.141, 0.043, 18.813], [2.798, 2.314, 17.164], [2.058, 3.486, 22.613], [8.777, -0.016, 23.995], [3.343, 0.502, 16.313], [4.776, 6.99, 22.42], [3.531, -0.013, 24.004], [6.192, 1.736, 22.894], [3.235, 4.108, 15.04], [2.002, 8.667, 19.068], [9.886, -0.058, 20.323], [10.028, 3.489, 22.409], [6.017, 1.779, 20.748], [10.027, -0.013, 22.413], [4.827, 1.74, 24.371], [8.696, 5.169, 20.587], [4.776, -0.01, 22.417], [0.944, 5.237, 22.895], [0.701, 1.766, 20.778], [4.927, 1.502, 15.771], [1.758, 5.151, 17.066], [10.026, 6.988, 22.41], [2.057, 6.988, 22.615], [8.262, 7.016, 18.77], [10.075, 1.739, 24.369], [7.635, 8.738, 24.419], [7.634, 5.232, 24.424], [4.721, 0.012, 20.242], [6.192, 8.737, 22.897], [0.183, 1.375, 16.77], [3.122, 7.884, 17.34], [2.384, 1.737, 24.43], [9.615, 6.946, 20.233], [7.253, 8.637, 18.898], [5.534, 5.248, 20.699], [2.385, 8.737, 24.429], [0.722, 8.708, 20.737], [3.529, 6.987, 24.006], [7.306, -0.014, 22.603], [4.777, 3.494, 22.419], [2.056, -0.013, 22.616], [0.59, 7.075, 18.648], [0.944, 1.736, 22.898], [3.488, 8.922, 20.39], [1.714, 5.238, 19.03], [3.063, 3.821, 19.428], [10.076, 8.733, 24.369], [8.78, 6.983, 23.996], [7.16, 1.819, 18.665], [7.633, 1.734, 24.418], [1.997, 1.822, 19.112], [4.704, 7.083, 20.368], [0.943, 8.736, 22.898], [4.774, 3.394, 20.301], [7.307, 3.487, 22.604], [6.012, 8.707, 20.721], [9.409, 3.349, 15.691], [5.058, 6.474, 15.852], [7.303, 6.984, 22.611], [3.529, 3.486, 24.006], [10.075, 5.234, 24.366], [8.78, 3.484, 23.994], [0.658, 5.198, 20.743], [8.648, 8.844, 20.504], [4.826, 5.237, 24.381], [8.88, -0.511, 18.289], [2.383, 5.237, 24.426], [9.706, 3.531, 20.272], [5.59, 3.106, 18.452], [3.492, 1.604, 20.412], [4.828, 8.739, 24.375], [6.189, 5.234, 22.902], [4.531, 9.435, 15.658], [6.767, 4.372, 16.0], [0.882, 4.941, 14.601], [2.959, 6.651, 19.642], [1.17, 3.357, 16.059], [0.318, 3.062, 10.599], [8.958, 10.028, 15.46], [4.858, 7.901, 16.735], [0.92, 6.807, 16.134], [3.285, -0.017, 18.291], [9.685, 3.091, 11.984], [4.756, 3.51, 16.42], [6.659, 0.032, 15.518], [5.46, 7.46, 18.516], [8.206, 4.086, 11.341], [9.978, -0.214, 16.835], [0.859, -0.009, 18.905], [0.776, 9.051, 16.625], [8.723, 1.662, 20.024], [7.519, 1.473, 16.819], [0.587, 3.388, 18.702], [0.168, 2.414, 13.404], [6.643, 8.735, 16.802], [8.412, 4.385, 16.66], [9.292, 5.901, 16.462], [10.132, 4.891, 12.406]]}, "notes_on_the_results": {"known_limit": "Where our DFT code holds a lanthanide's 4f shell in the core, it uses pslibrary's PAW files with an added f projector. That projector was set by agreement with VASP, so a repeat in VASP isn't wholly independent. "}, "run_times": ["melt and quench of 2 cells with the learned potential PET-MAD, 64 runs (170 atoms): 2,460 to 6,256 s each on 4 vCPUs (AMD EPYC, Intel Xeon).", "r²SCAN relaxation in our DFT code, 127 runs (170 atoms): 142 to 1,276 s each on 16 vCPUs (AMD EPYC, Intel Xeon).", "HSE06 single point in our DFT code, 4 runs (170 atoms): 620 to 1,234 s each on 16 vCPUs (AMD EPYC, Intel Xeon)."]}